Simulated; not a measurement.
{"film": "amorphous In–Ga–Zn oxide (In:Ga:Zn = 1:4:1)", "defect": "an oxygen vacancy", "method": "Plane-wave PAW DFT in VASP 6.6.1, with the potentials In_d, Ga_d_GW, Zn, O and H, at 450 eV, in a periodic amorphous cell of about 72 metal atoms, made self-consistent at the one k-point (¼, ¼, ¼). Each run begins with a rough one in PBEsol, which in a charged cell gives a BRMIX warning, as it starts from neutral atoms. Every run is a single point at a structure that r²SCAN relaxed in our DFT code, in a cell that a learned potential had quenched. A defect's structure is a minimum from a search about one site. It needn't be the lowest there, nor its charge the stable one. The cell has one defect for about 100 O, and a uniform background cancels any charge. Its O are matched to the perfect film's by the least movement, which also names any vacant site, and a distance from the defect is from the nearest of that site and its H. The O K edge is the absorption of X-rays by one O's 1s electron, in the dipole approximation, as the mean of three polarisations. The cell is made self-consistent, without spin, with a whole 1s electron or half of one taken from that O and from the cell, in the meta-GGA r²SCAN or LAK. With that density held, the empty levels are found at four special k-points. A line's energy is its level, plus the cost in total energy of the whole hole in the same functional, plus one constant for each method, which puts crystalline ZnO's highest peak at 537.6 eV, the median of seven published spectra, which span 1.1 eV. Lines are Gaussians, 1 eV wide at half height, and there are no vibrations or excitations of a second electron. Everything is for 528 to 548 eV. The edge is where the cross-section first reaches 0.25 Mb, the mean energy is weighted by it, and a peak is a maximum that stands out by 3% of the highest. An initial-state shift is the depth of r²SCAN's 1s level with no hole, less the mean in the perfect cell. For that, the levels of the half of the atoms that lie furthest from the defect are aligned with the perfect cell's. The O is the hydroxyl's, or at a vacancy the one within 4 Å whose level the vacancy changes most, up or down. It's compared with the O at the same site of the perfect film. A film's spectrum would be the mean over all its O. In, Ga and Zn count as bonded to O within 2.65, 2.35 and 2.5 Å, and to H within 2.45, 2.2 and 2.25, and H to O within 1.3.", "film's_making": "The film is modelled by 8 cubic, periodic and stoichiometric cells of 174 atoms, with no surface and no hydrogen of their own. A learned potential cooled each from a melt, at 10 K/ps from 1,900 to 700 K, at no pressure. r²SCAN relaxed the cells to zero pressure, though a cube keeps a shear stress of about 1 GPa, and aged them: it put a vacancy (neutral, and +2) or a proton at each O, or a hydride beside each metal atom, relaxed, undid that and relaxed again, and kept any form that was over 0.04 eV lower with no O–O or metal–metal bond. A wider search can still find lower ones. A sputtered or ALD film isn't made so, and its structure may differ.", "known_errors": "At three sites in r²SCAN with a whole hole, a 3×3×3 mesh in place of the four k-points changed the cross-section by 1% on average, and moved the edge and peaks by at most 0.1 eV, though a faint peak can come or go. No larger cell was tried, and no second code has repeated a spectrum.", "lab_check": "Six measured peaks of crystalline β-Ga₂O₃, In₂O₃ and Mg(OH)₂ were compared with our nearest ones. On the scale that we had fixed beforehand, from the highest peaks of ZnO and MgO, r²SCAN's with a whole hole were 1.0 eV off on average, or 30% of the peaks' spacing, which misses our bar of 15%. That matched different peaks of MgO, so after seeing the spectra we set the scale here on ZnO alone. On it the miss is 0.5 eV (15%) with a whole hole in either functional, which is no fresh test. Half a hole does as well on the oxides, but gives no separate first peak in the hydroxide. The heights weren't checked, and we found no measured spectrum of a film like these or of a defect.", "series": "O K edges: oxygen vacancies in amorphous In–Ga–Zn oxide (In:Ga:Zn = 1:4:1)", "cell": {"name": "cell 6, site 136", "atoms_with_no_defect": "In12 Ga48 Zn12 O102", "side_Å": 13.08, "film's_density_g/cm³": 5.53}, "charge": "0", "metals_about_the_vacant_site_in_the_perfect_film": "InGaZn", "atoms_within_4_Å_of_the_defect_or_described_below,_by_their_numbers_in_this_cell,_xyz_in_Å": "the vacant site: 0.00 0.00 0.00; Ga 57: -0.02 -1.30 -0.72; In 3: 0.54 -0.37 1.69; O 86: 0.04 0.10 -2.02; Zn 66: 0.28 1.94 -1.55; O 77: 0.32 1.79 1.78; O 112: 1.50 -2.37 -1.12; O 85: -1.31 -2.55 -1.06; O 137: 2.08 2.15 -0.82; O 146: 3.20 -0.13 0.63; Ga 46: -1.16 2.71 1.43; O 109: -1.19 3.06 -0.41; O 104: 2.00 -2.37 1.58; Ga 16: 2.98 -1.87 -0.15; O 130: -2.76 1.83 1.28; Ga 37: 3.33 0.86 -0.94; O 82: -0.32 -0.99 3.47; O 94: -3.52 0.06 -1.10; Zn 71: -3.07 -1.86 -1.09; Ga 23: 0.63 -0.09 -3.76; In 10: -3.07 2.12 -0.90; O 167: 2.14 0.37 3.23; O 103: 3.40 -0.74 -1.83", "about_this_form": ["The perfect film here is a lower form of the cell, to which the search for this defect led."], "O": "atom 104", "is": "the most changed O within 4 Å", "neighbours_(and_how_many_O_each_metal_has)": "Zn at 1.93 Å (5 O), Zn at 1.95 Å (4 O), Ga at 2.05 Å (5 O), In at 2.47 Å (4 O)", "from_the_defect_Å": 3.47, "in_the_perfect_film": "Zn at 1.97 Å (4 O), Zn at 2.00 Å (5 O), Ga at 2.06 Å (5 O), In at 2.25 Å (5 O)", "moved_from_there_Å": 0.31, "initial-state_shift_in_r²SCAN_eV": -0.33, "of_which_the_change_from_the_perfect_film_eV": -0.41, "absorption_in_the_perfect_film": {"cross-section_in_Mb_at_every_0.5_eV_from_528_eV": {"r²SCAN, whole hole": "0.00 0.00 0.00 0.00 0.00 0.00 0.01 0.04 0.14 0.36 0.72 1.09 1.26 1.14 1.01 1.01 0.83 0.69 0.69 0.74 0.74 0.67 0.68 0.67 0.56 0.47 0.44 0.41 0.38 0.35 0.32 0.29 0.28 0.28 0.30 0.36 0.41 0.42 0.41 0.39 0.40", "r²SCAN, half a hole": "0.00 0.00 0.00 0.00 0.00 0.01 0.03 0.09 0.19 0.37 0.62 0.93 1.08 1.02 1.13 1.23 1.03 0.88 0.90 0.95 0.89 0.90 0.93 0.86 0.74 0.66 0.62 0.56 0.49 0.42 0.37 0.35 0.34 0.34 0.37 0.43 0.46 0.47 0.45 0.45 0.48", "LAK, whole hole": "0.00 0.00 0.00 0.00 0.00 0.00 0.01 0.06 0.17 0.40 0.76 1.07 1.21 1.08 0.98 0.97 0.80 0.68 0.67 0.71 0.69 0.64 0.66 0.63 0.53 0.45 0.42 0.39 0.37 0.35 0.31 0.28 0.27 0.27 0.30 0.36 0.40 0.41 0.40 0.39 0.41"}, "peaks_in_eV_(and_Mb)": {"r²SCAN, whole hole": "534.0 (1.26), 537.7 (0.76)", "r²SCAN, half a hole": "534.0 (1.08), 535.4 (1.24), 537.4 (0.95), 538.9 (0.94)", "LAK, whole hole": "534.0 (1.21), 537.6 (0.71)"}, "edge_eV": {"r²SCAN, whole hole": 532.29, "r²SCAN, half a hole": 532.19, "LAK, whole hole": 532.2}, "mean_energy_eV": {"r²SCAN, whole hole": 538.43, "r²SCAN, half a hole": 538.7, "LAK, whole hole": 538.4}}, "absorption_with_the_defect": {"cross-section_in_Mb_at_every_0.5_eV_from_528_eV": {"r²SCAN, whole hole": "0.00 0.00 0.00 0.00 0.00 0.01 0.05 0.14 0.29 0.53 0.79 0.92 0.94 0.99 1.06 0.90 0.72 0.65 0.68 0.77 0.82 0.76 0.66 0.57 0.47 0.44 0.45 0.43 0.40 0.38 0.35 0.31 0.32 0.36 0.39 0.40 0.40 0.42 0.40 0.37 0.38", "r²SCAN, half a hole": "0.00 0.00 0.00 0.00 0.01 0.04 0.10 0.19 0.32 0.52 0.74 0.83 0.83 1.01 1.17 1.03 0.86 0.80 0.86 0.96 1.01 0.96 0.85 0.72 0.62 0.64 0.60 0.52 0.49 0.47 0.41 0.39 0.41 0.44 0.46 0.46 0.48 0.47 0.43 0.43 0.45", "LAK, whole hole": "0.00 0.00 0.00 0.00 0.00 0.02 0.07 0.17 0.33 0.56 0.79 0.89 0.91 0.98 1.00 0.83 0.69 0.62 0.67 0.76 0.78 0.71 0.62 0.54 0.46 0.42 0.44 0.41 0.37 0.36 0.32 0.30 0.33 0.36 0.39 0.40 0.41 0.42 0.39 0.36 0.37"}, "peaks_in_eV_(and_Mb)": {"r²SCAN, whole hole": "534.9 (1.06), 538.0 (0.82), 546.6 (0.42)", "r²SCAN, half a hole": "535.0 (1.17), 538.0 (1.01), 546.2 (0.48)", "LAK, whole hole": "534.8 (1.02), 537.8 (0.78), 546.4 (0.42)"}, "edge_eV": {"r²SCAN, whole hole": 531.88, "r²SCAN, half a hole": 531.76, "LAK, whole hole": 531.78}, "mean_energy_eV": {"r²SCAN, whole hole": 538.49, "r²SCAN, half a hole": 538.71, "LAK, whole hole": 538.45}}, "change_from_the_perfect_film_eV": {"edge": {"r²SCAN, whole hole": -0.41, "r²SCAN, half a hole": -0.43, "LAK, whole hole": -0.42}, "mean energy": {"r²SCAN, whole hole": 0.06, "r²SCAN, half a hole": 0.01, "LAK, whole hole": 0.05}}, "run_times": ["r²SCAN ground state, with core levels and field gradients, in VASP, 2 runs (173 to 174 atoms): 758 to 806 s each on 16 vCPUs (AMD EPYC, Intel Xeon).", "r²SCAN single point with a core hole, and its absorption at that density, in VASP, 2 runs (173 to 174 atoms): 2,309 to 3,195 s each on 16 vCPUs (AMD EPYC, Intel Xeon).", "r²SCAN single point with half a core hole, and its absorption at that density, in VASP, 2 runs (173 to 174 atoms): 2,621 to 3,565 s each on 16 vCPUs (AMD EPYC).", "LAK single point with a core hole, and its absorption at that density, in VASP, 2 runs (173 to 174 atoms): 2,648 to 3,181 s each on 16 vCPUs (AMD EPYC, Intel Xeon).", "LAK ground state, with core levels and field gradients, in VASP, 2 runs (173 to 174 atoms): 716 to 748 s each on 16 vCPUs (AMD EPYC, Intel Xeon)."]}